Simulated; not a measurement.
{"formula": "IrV2S6", "space_group": "P-1", "property": "electric field gradients and quadrupole couplings", "method": {"name": "r²SCAN+rVV10", "program": "dft", "known_error": "These runs use the DFT code's usual PAW data, as the ground state did."}, "notes": ["The gradients are for atoms at rest. Vzz is the tensor's principal value of largest size. A coupling is the size of eQVzz/h, for the isotope's tabulated quadrupole moment Q (Stone, IAEA, INDC(NDS)-0833, 2021). A site's number counts its element's sites in the structure's order.", "Spin–orbit coupling is left out, which can move the gradients at and beside Ir. In our tests it moved some heavy elements' by next to nothing, and Bi's in Bi₂Se₃ by over half.", "The gradients are those of the magnetic state, whose order, uneven filling of the orbitals or slight distortion can give a site a gradient or an asymmetry that the structure's symmetry forbids. Where it makes a site's atoms differ, the largest is given. An NQR line leaves out the hyperfine field of that order, which would split it.", "The remaining notes are on the crystal's structure and ground state.", "Without a U, the gap in r²SCAN+rVV10 of a compound with moments on an open d shell can be several times too narrow.", "r²SCAN+rVV10 can choose the wrong magnetic order, or give one to a crystal that really has none."], "caution": "Some of these results are doubtful; see the notes after them.", "structure": {"cell": {"a": 6.743, "b": 7.71, "c": 7.74, "alpha": 65.91, "beta": 77.1, "gamma": 64.33}, "sites": [["Ir", "2i", 0.2434, 0.0136, 0.4773], ["V", "2i", 0.0782, 0.7005, 0.7991], ["V", "2i", 0.3597, 0.3344, 0.1651], ["S", "2i", 0.032, 0.576, 0.1667], ["S", "2i", 0.1244, 0.7551, 0.4912], ["S", "2i", 0.2377, 0.9055, 0.8162], ["S", "2i", 0.2795, 0.0838, 0.1477], ["S", "2i", 0.3912, 0.2338, 0.489], ["S", "2i", 0.4535, 0.4425, 0.8447]], "relaxed_in": "r²SCAN+rVV10", "starting_structure": "a calculated one from the Alexandria database"}, "values": {"sites": {"Ir": {"Vzz_1e21_V_per_m2": 10.5, "asymmetry": 0.38, "Vzz_axis": "at 63° to its shortest bond (to S)", "isotope": "191Ir", "quadrupole_coupling_size_MHz": 208, "highest_NQR_line_MHz": 106}, "V1": {"Vzz_1e21_V_per_m2": 6.23, "asymmetry": 0.46, "isotope": "51V", "quadrupole_coupling_size_MHz": 7.83, "highest_NQR_line_MHz": 1.64}, "V2": {"Vzz_1e21_V_per_m2": -2.62, "asymmetry": 0.8, "isotope": "51V", "quadrupole_coupling_size_MHz": 3.3, "highest_NQR_line_MHz": 0.658}, "S1": {"Vzz_1e21_V_per_m2": -7.56, "asymmetry": 0.3, "isotope": "33S", "quadrupole_coupling_size_MHz": 12.7, "highest_NQR_line_MHz": 6.44}, "S2": {"Vzz_1e21_V_per_m2": -9.62, "asymmetry": 0.2, "isotope": "33S", "quadrupole_coupling_size_MHz": 16.1, "highest_NQR_line_MHz": 8.13}, "S3": {"Vzz_1e21_V_per_m2": 12.7, "asymmetry": 0.4, "isotope": "33S", "quadrupole_coupling_size_MHz": 21.3, "highest_NQR_line_MHz": 10.9}, "S4": {"Vzz_1e21_V_per_m2": 10.5, "asymmetry": 0.54, "isotope": "33S", "quadrupole_coupling_size_MHz": 17.6, "highest_NQR_line_MHz": 9.22}, "S5": {"Vzz_1e21_V_per_m2": -9.62, "asymmetry": 0.64, "isotope": "33S", "quadrupole_coupling_size_MHz": 16.1, "highest_NQR_line_MHz": 8.61}, "S6": {"Vzz_1e21_V_per_m2": -4.63, "asymmetry": 0.84, "isotope": "33S", "quadrupole_coupling_size_MHz": 7.78, "highest_NQR_line_MHz": 4.33}}}, "ground_state": {"method": "r²SCAN+rVV10", "program": "dft", "energy_above_hull_meV_per_atom": 61, "magnetic_order": "antiferromagnetic", "kind_of_order_is_decided_in_this_method": false}, "notes_on_the_results": {"notes": ["By Löwdin's projections in the DFT code, Ir's d orbitals hold 7.75 electrons, and dxy + dx²−y² − (dxz + dyz)/2 − dz² is +0.03, with z along the axis of Vzz. These counts move charge from anions to cations, so they compare only between sites with like neighbours, and to about 0.03 electron. A positive imbalance makes Vzz more positive, but uneven p orbitals, which aren't counted, often outweigh it.", "The gradient at Ir is less sure than the known error says.", "Where the asymmetry is near 1, Vzz's sign and axis say little.", "The remaining notes are on the crystal's structure and ground state.", "The crystal's relaxation began in space group C2/m with 9 atoms in the primitive cell, and didn't keep that symmetry."]}, "run_times": {"this_property": ["r²SCAN+rVV10 single point with electric field gradients (36 atoms, 192 k-points, spin-polarised): 7.7 min on 16 vCPUs (Intel Xeon).", "r²SCAN+rVV10 single point (36 atoms, 192 k-points, spin-polarised): 19 min on 16 vCPUs (AMD EPYC).", "Together these used 7.0 vCPU-hours."]}}